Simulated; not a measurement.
{"formula": "CaIrO3", "space_group": "Cmcm", "property": "the elastic constants, and the bulk, shear and Young's moduli", "method": {"name": "small strains, starting from the crystal as relaxed in BEEF-vdW", "program": "VASP 6.6.1", "run_in": "BEEF-vdW", "as_run": ["VASP strained the relaxed crystal, in BEEF-vdW."], "in_general": "The cell is strained slightly along each independent direction, its atoms are relaxed, and the elastic constants are read from the stresses, in the ground state's own method and magnetic order. The moduli are Hill's means for a dense polycrystal at 0 K. They say how a perfect crystal gives at first, and nothing of when it yields or breaks. Our DFT code, VASP or ABINIT gives the forces and stresses, and our own scripts fit the constants to them. Outside our DFT code they also relax the atoms, and they correct VASP's stress for its cutoff.", "caveats": ["The ground state's runs didn't search the filling of the open d or f shell, so a state of lower energy, perhaps with a gap, may have been missed."]}, "notes": ["VASP strained the relaxed crystal, in BEEF-vdW."], "values": {"bulk_modulus_in_GPa": 149, "shear_modulus_in_GPa": 70, "Young's_modulus_in_GPa": 182}, "structure": {"cell": {"a": 3.212, "b": 9.939, "c": 7.376}, "sites": [["Ca", "4c", 0, 0.2501, 0.25], ["Ir", "4a", 0, 0, 0], ["O", "4c", 0, 0.9214, 0.25], ["O", "8f", 0, 0.3745, 0.5506]], "relaxed_in": "BEEF-vdW", "starting_structure": "a measured one from the Crystallography Open Database"}, "notes_on_the_results": {"notes": ["Elastic constants in GPa (atoms relaxed under strains of about 2%, x along a and y in the plane of a and b): C₁₁ = 352, C₁₂ = 80.2, C₁₃ = 57.3, C₂₂ = 211, C₂₃ = 104, C₃₃ = 311, C₄₄ = 55.4, C₅₅ = 46.5, C₆₆ = 64.6.", "A polycrystal, by Hill's mean: bulk modulus 149 GPa, shear modulus 70.4 GPa, Young's modulus 182 GPa, Poisson's ratio 0.30."]}, "run_times": {"this_calculation": ["The learned potential PET-OMat, finite-difference Hessian to precondition DFT's relaxation, 7 runs (20 atoms): 12 to 17 s each on 4 vCPUs (AMD EPYC), summing to 94 s.", "VASP, BEEF-vdW relaxation in a fixed cell for the elastic constants, 7 runs (20 atoms, 1,296 k-points, spin-polarised): from 83 min (2 steps) to 9.0 h (4 steps) on 32 vCPUs, summing to 22 h.", "Together these used 716 vCPU-hours."]}}